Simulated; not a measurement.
{"formula": "Cs4La3PuO8", "space_group": "R-3m", "property": "relaxed structure and formation energy", "method": {"name": "r²SCAN", "program": "dft", "known_error": "On compounds of Pa to Cm in our tests, with or without rVV10, it missed over 50 measured formation enthalpies by 0.07 to 0.08 eV per atom and 147 volumes by 2.2% on average."}, "notes": ["A learned potential took the relaxation's first steps, and DFT finished it. No distortion of lower symmetry was looked for, except any that an order of spins or orbitals brings, so the crystal may be unstable against one.", "The values with spin–orbit coupling rest on a further run, with no atom moved and the spins started along c. All the others leave it out. With Pa to Cm we haven't tested the coupling's effect on the formation energy against measurement, and it can differ much between functionals and between programs.", "The hull is built from a list of measured and predicted phases of these elements, in the same method. Most of those were relaxed by a learned potential and then loosely by DFT, which in a few left the potential's cell as it was.", "In our tests the cohesive energies of Th to Cm missed by up to 1 eV per atom.", "The density takes Pu's mass number as 244.", "A label such as Cs1 counts that element's sites, in the structure's order.", "The formation energy is relative to bcc Cs, double hcp La, distorted δ-Pu (not its usual form, antiferromagnetic in r²SCAN, unlike the real metal) and O₂ molecules.", "Our list of phases has no other structure of this formula, so none was compared.", "A partly filled 5f shell has several states in r²SCAN, and a calculation can end in one that is up to 0.1 eV per atom above the lowest, with another gap and another ranking of the magnetic orders.", "The moments on plutonium are the spins alone, without the orbital moment, which opposes the spin and is usually as large or larger. The real moments on plutonium, and their order, may be quite different, or they may vanish. With five 5f electrons plutonium's real moment is about 1 μB at most, and with six it is zero, so a larger spin here doesn't mean a larger real moment.", "Plutonium has no stable isotope, so this crystal is radioactive.", "With spin–orbit coupling a gap in r²SCAN is usually too narrow, so it needn't be nearer the real one than the gap without.", "r²SCAN can choose the wrong magnetic order, or give one to a crystal that really has none."], "caution": "Some of these results are doubtful; see the notes after them.", "structure": {"cell": {"a": 7.485, "c": 20.653}, "sites": [["Cs", "3a", 0, 0, 0], ["Cs", "9e", 0.5, 0, 0], ["La", "9d", 0.5, 0, 0.5], ["Pu", "3b", 0, 0, 0.5], ["O", "6c", 0, 0, 0.2234], ["O", "18h", 0.1632, 0.8368, 0.5565]], "relaxed_in": "r²SCAN", "before_relaxation": {"source": "a calculated one from the Alexandria database", "space_group": "R-3m", "cell": {"a": 7.503, "c": 20.82}, "sites": [["Cs", "3a", 0, 0, 0], ["Cs", "9e", 0.5, 0, 0], ["La", "9d", 0.5, 0, 0.5], ["Pu", "3b", 0, 0, 0.5], ["O", "6c", 0, 0, 0.2222], ["O", "18h", 0.161, 0.839, 0.5555]]}}, "values": {"formation_energy_eV_per_atom": -2.755, "energy_above_hull_meV_per_atom": 17, "cohesive_energy_eV_per_atom": 5.29, "band_gap_eV": 0.13, "density_g_per_cm3": 6.56, "volume_Å3_per_atom": 20.88, "magnetic_order": "ferromagnetic", "kind_of_order_is_decided_in_this_method": false, "net_moment_μB_per_formula_unit": 5.0, "formation_energy_with_spin_orbit_eV_per_atom": -2.752, "band_gap_with_spin_orbit_eV": 0.0, "dimensions_of_bonding": 3, "is_polar": false, "nearest_neighbours_Å": {"Pu–O": 2.42, "La–O": 2.46, "Cs–O": 3.12}, "neighbours": {"Cs1": "6 O at 3.17 Å", "Cs2": "6 O (4 at 3.12 and 2 at 3.13 Å)", "La": "6 O (2 at 2.46 and 4 at 2.48 Å) [LaO₆ octahedron, angles 79 to 101°]", "Pu": "6 O at 2.42 Å [PuO₆ octahedron, angles 81 to 99°]", "O1": "3 La at 2.46 Å and 3 Cs at 3.13 Å", "O2": "1 Pu at 2.42 Å, 2 La at 2.48 Å and 3 Cs (2 at 3.12 and 1 at 3.17 Å)"}, "shortest_distances_of_other_pairs_Å": {"Cs–Cs": 3.74, "La–La": 3.74, "La–Pu": 3.74}, "lowest_mixture_of_other_formulas": [{"formula": "CsLaO2", "space_group": "P6_3/mmc", "share_of_atoms": 0.75, "formation_energy_eV_per_atom": -2.801, "structure_is_from": "the Materials Project"}, {"formula": "Pu13O24", "space_group": "P1", "share_of_atoms": 0.154, "formation_energy_eV_per_atom": -3.567, "structure_is_by_analogy": true}, {"formula": "Cs2PuO3", "space_group": "Cmc2_1", "share_of_atoms": 0.05, "formation_energy_eV_per_atom": -2.426, "structure_is_by_analogy": true}, {"formula": "Cs", "share_of_atoms": 0.046}], "energy_above_that_mixture_meV_per_atom": 17}, "notes_on_the_results": {"notes": ["Through its 6 O, La shares edges with 4 La and 2 Pu. Through its 6 O, Pu shares edges with 6 La. That count leaves out Cs.", "The magnetic order is undecided, since the lowest states are too close to rank with confidence. The spins lie 7.5 Å or more apart and hardly couple, so they would be paramagnetic at all but the lowest temperatures.", "A distortion to a lower symmetry strains the crystal by up to 0.2% and shifts atoms by up to 0.01 Å, which is averaged out in the structure that is given. Before that averaging, Pu has 6 O (4 at 2.41 and 2 at 2.43 Å).", "Whether the band gap is direct is left open, since the calculated cell is nearly 4 copies of a smaller one, whose bands it folds together. r²SCAN puts the filled 5f levels of plutonium too high and the empty ones too low, so the real gap may be much wider than r²SCAN's, as it was by 1.5 to 2 eV in our tests of three dioxides.", "With spin–orbit coupling it has no gap, as the valence and conduction bands, of both spins together, touch."]}, "run_times": {"relaxation_and_ground_state": ["The learned potential PET-OMat, first guess at the structure, which DFT may not use (16 atoms): 16 s on 4 vCPUs (AMD EPYC).", "r²SCAN single point, 3 runs (16 atoms, spin-polarised): from 41 s (50 k-points, light settings) to 52 s (4×4×4 k-mesh, light settings) on 4 vCPUs (Intel Xeon), summing to 2.4 min.", "r²SCAN single point, 13 runs (spin-polarised): from 12 s (32 atoms, 32 k-points, light settings) to 1.7 min (16 atoms, 9×9×9 k-mesh) on 16 vCPUs, summing to 11 min.", "r²SCAN relaxation, 4 runs (spin-polarised): from 76 s (16 atoms, 120 k-points, 2 steps) to 8.1 min (16 atoms, 120 k-points, 8 steps) on 16 vCPUs (Intel Xeon), summing to 19 min.", "r²SCAN single point with band energies, 3 runs (16 atoms, spin-polarised): from 30 s (36 k-points, bands at 11 k-points) to 2.9 min (120 k-points, bands at 5 k-points) on 16 vCPUs (Intel Xeon), summing to 5.2 min.", "r²SCAN+SOC single point with band energies (16 atoms, 36 k-points, bands at 11 k-points): 2.6 min on 16 vCPUs (Intel Xeon).", "Together these used 10 vCPU-hours."]}}